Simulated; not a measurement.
{"formula": "Sr3BiMnO6", "space_group": "P2_1/c", "property": "altermagnetism and spin splitting", "method": {"name": "r²SCAN+U (U = 1.7 eV on Mn)", "program": "dft", "known_error": "Its classing of a given order agreed with a second analysis for all 137 antiferromagnets in our tests, so it is as sure as the calculated order and structure."}, "notes": ["The values leave out spin–orbit coupling.", "The remaining notes are on the crystal's structure and ground state.", "In our tests on oxides, the gap in r²SCAN with a U missed measured ones by 0.5 eV on average, and was about as often too wide as too narrow.", "r²SCAN+U can choose the wrong magnetic order, or give one to a crystal that really has none."], "caution": "Some of these results are doubtful; see the notes after them.", "structure": {"cell": {"a": 5.282, "b": 24.058, "c": 7.469, "beta": 134.74}, "sites": [["Sr", "4e", 0.2527, 0.0569, 0.2615], ["Sr", "4e", 0.2357, 0.6715, 0.2286], ["Sr", "4e", 0.2386, 0.6723, 0.7301], ["Bi", "4e", 0.2555, 0.0589, 0.7454], ["Mn", "4e", 0.2631, 0.2447, 0.2694], ["O", "4e", 0.1586, 0.5621, 0.1502], ["O", "4e", 0.2752, 0.1455, 0.7789], ["O", "4e", 0.2592, 0.1542, 0.2638], ["O", "4e", 0.2632, 0.2493, 0.5196], ["O", "4e", 0.2365, 0.7507, 0.4802], ["O", "4e", 0.3288, 0.5525, 0.7417]], "relaxed_in": "r²SCAN+U (U = 1.7 eV on Mn)", "starting_structure": "a calculated one from the Materials Project"}, "values": {"is_altermagnet": false, "largest_spin_moment_within_a_sphere_μB": 3.13, "best_other_order_less_best_altermagnet_meV_per_magnetic_atom": 0.0}, "ground_state": {"method": "r²SCAN+U", "program": "dft", "energy_above_hull_meV_per_atom": 0, "magnetic_order": "antiferromagnetic"}, "notes_on_the_results": {"notes": ["In the calculated order, spins are opposed in all of the Mn–Mn pairs at 3.74 Å and in all at 3.76 Å. The real crystal's pattern can be another.", "It isn't an altermagnet, since an inversion takes one spin's atoms to the other's, which makes the two spins' bands the same at every k-point. Of the orders that were searched, the best altermagnet lies within 0.5 meV per Mn of it, which is too close to rank. That compares the best order of each sort on the structure and k-points of the search's rougher runs, and so leaves out what each gains by relaxing. The two oppose about the same shares of the near pairs of spins, so a list of orders by those shares may show them as one."]}}